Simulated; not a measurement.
{"property": "core-level binding energies and their shifts (XPS)", "surface": "bare monoclinic HfO₂(-111)", "species": "SiH3(NSi2H6) (trisilylamine), adsorbed whole. 1 of its Si is bonded to 1 O of the surface; its N is bonded to 1 Hf of the surface; 2 of its H are each bonded to 1 Hf of the surface.", "structure_from": "r²SCAN+rVV10 in our DFT code relaxed it, after a search with a learned potential. It's the lowest structure found in which the adsorbate stays whole, but the search also met a lower product of a reaction. In that functional it lies at -1.86 eV from the clean slab and the free adsorbate.", "series": ["Core levels after adsorption of the monoaminosilanes on bare monoclinic HfO₂(-111), changing the amino group", "Core levels after adsorption of SiH3(NSi2H6) on bare oxides, changing the oxide", "Core levels after adsorption of SiH3(NSi2H6) on monoclinic HfO₂(-111), changing how the surface is ended"], "slab": "The slab was cut from the bulk crystal, with 3 trilayers, of which the lowest is held. Its back is bare and relaxed. Here its cell has 72 O, 36 Hf, 3 Si, 9 H and N in all, on 1.31 nm², which makes 0.76 of the added species per nm².", "definition": "A binding energy is the energy that takes one electron out of that atom's core shell, with the other electrons relaxed and the nuclei held, as in the main line of an X-ray photoelectron spectrum (XPS). It counts from the clean face's vacuum level, with the substrate's own lines held where they are on the clean face, as spectra are aligned in practice. A measured spectrum counts from the sample's Fermi level, and so lies several eV lower, so it's the distances between the lines here, the substrate's included, that compare with one. A shift is this line less the other, so that a positive one is a higher binding energy. Its initial-state part is the change in the depth of the shell's Kohn–Sham level without a hole, and its final-state part is the rest, which is negative where the hole is better screened. Satellites, multiplets and vibrations are left out.", "method": "Plane-wave PAW DFT in VASP 6.6.1, in r²SCAN, HSE06 and PBEsol, all on that one structure, with a cutoff of 450 eV, real-space projectors, Gaussian smearing of 0.05 eV, the Γ point, and the Coulomb kernel cut off across the vacuum. The PAW files are O, Hf_sv_GW, Si_GW, H and N_GW. Each energy is the difference of two self-consistent total energies, with and without the hole (ΔSCF). The hole is spherical and has no spin, and the rest of the core is frozen. The runs have no spin. The electron leaves the slab. Our own classical correction turns the thin slab, with a hole in every cell, into a thick solid with one hole. It treats the hole as a charge in a layered dielectric (after Komsa and Pasquarello, Phys. Rev. Lett. 110, 095505, 2013), whose permittivity is the slab's own answer to a field in r²SCAN. With a hole the bands' fillings are held, with few or no empty bands, so VASP's warnings of too few bands and of their order are expected. The energy is minimised until a step gains under 3 meV, or for at most 16 steps (twice, if those still gain over 30), in PBEsol from the ground state's orbitals, and then in each other functional from the last one's. That aims at the state which grows out of the ground state, though where the hole pulls an empty level down, electrons can drift into it. Charges are Bader's, from critic2, and count the hole's own. They're only a rough guide to a shift, since a hole makes its atom's basin swell, and the border between two atoms of one element moves easily. So a species' gain of Bader electrons overstates what the hole draws from the slab, most of all where its atom is bonded to the surface. A bond here is a distance within about 0.4 Å of the sum of two covalent radii. For H that is 0.3 Å, but one of the species' that bridges to the surface stays bonded until it's about a fifth further off than in the free molecule.", "scale": "The calculation gives only differences, so each functional is made to match one measured line of each element, which no shift depends on: Si 2p3/2 at 107.1 eV in SiH4 gas (our estimate from the 107.3 eV that Ozaki et al., 2016 give for Si 2p, which we take for the doublet's centre); N 1s at 405.52 eV in NH3 gas (as given by Jana and Herbert, 2023); Hf 4f7/2 at 14.2 eV from the Fermi level in hafnium (as given by the X-Ray Data Booklet), with HSE06 made to match r²SCAN on HfCl4 gas instead; O 1s at 539.9 eV in H2O gas (as given by Ozaki et al., 2016). ", "known_errors": "Our lab check was on OH, water and small molecules on oxides, half of them on TiO₂. r²SCAN missed 14 measured shifts between two lines of one element in one sample by 0.30 eV on average, or 11% of their mean size (HSE06 by 0.31 eV and PBEsol by 0.29 eV), and by 1.1 at most, and had the right sign in 14 of the 14 of 0.2 eV or more. It missed 4 distances between lines of unlike elements by 0.34 eV on average, or 0.16% (HSE06 by 0.26 eV and PBEsol by 0.53 eV), and by 0.5 at most. That met our own marks. It had no case like this one, with such a species on this sort of substrate, so these values' errors may be larger. A transition metal's own line in a compound is less sure: r²SCAN missed 6 measured shifts of Ti, Cr, Fe and Co between gases by 0.45 eV on average, or 18% (HSE06 by 0.30 eV). The scale of Hf is set in a metallic crystal, and carries over to other materials less well. On such scales r²SCAN's binding energies of gases were off from measurements by -0.1 to +0.1 eV for Sn, -1.2 to -0.3 eV for Ti, -1.1 to -0.3 eV for Cr, +0.3 to +0.4 eV for Fe and +0.2 to +0.9 eV for Co (at most 0.3%), and no other element was tested. A distance between such a line and another element's has that error too, and shifts between like compounds should be surer. On the molecules by which we chose the PAW files, r²SCAN's shifts differed on average from those of all-electron PySCF, whose whole core relaxes, by 0.18 eV for Si (7%; 6 molecules; 0.11 eV in the final-state part alone), 0.04 eV for N (1%; 8 molecules; 0.02 eV in the final-state part alone), 0.04 eV for Hf (2%; 3 molecules; 0.25 eV in the final-state part alone) and 0.03 eV for O (2%; 8 molecules; 0.05 eV in the final-state part alone). In tests on a few insulators and semiconductors, a line moved by 0.03 eV on average and 0.16 at most with the holes twice as far apart, at the same coverage (21 holes, in PBEsol); by 0.03 eV on average and 0.10 at most with a thicker slab (9 holes, in PBEsol); by 0.01 eV on average and 0.08 at most with a finer k-mesh (15 holes, in PBEsol); by 0.03 eV on average and 0.13 at most with a cutoff of 600 eV and exact projectors (9 holes, in r²SCAN). Between our thin slabs of one compound, the distance of the substrate's own lines from each other varies by up to about 0.4 eV (0.7 in SrTiO₃). No shift of a surface species from a free molecule was checked against measurements, and such a one also has the error of the face's vacuum level. The lines are for this coverage, and include the field of the species in the other cells. In three PBEsol tests outside metals, a quarter of the coverage moved a line by 0.14 to 0.37 eV, or 14 to 27% of the species' change to the vacuum level. A line also depends on its structure: bonds 0.02 Å shorter moved one molecule's Hf 4f by 0.22 eV.", "substrate": {"about": "Its own lines are of a hole on one atom near the clean slab's middle, which is only 4 Å under its outermost atoms, moved by their initial-state shifts to the mean of that element's atoms there.", "binding_energy_eV": {"Hf 4f7/2": {"r²SCAN": 21.57, "HSE06": 21.54, "PBEsol": 21.24}, "O 1s": {"r²SCAN": 535.48, "HSE06": 535.48, "PBEsol": 535.65}}, "standard_deviation_of_those_atoms'_levels_in_r²SCAN_eV": {"Hf": 0.1, "O": 0.33}, "electronic_permittivity_in_the_slab's_middle_in_r²SCAN": 4.5, "change_of_the_vacuum_level_from_the_clean_face's_in_r²SCAN_eV": -0.02}, "lines": [{"line": "Si 2p3/2", "atom": "Si1", "which_is": "Si in SiH3(NSi2H6), bonded to 3 H and N, and to O of the surface", "atoms_like_it_with_itself": 1, "bond_lengths_ang": {"H": [1.49, 1.51, 1.73], "N": [1.88], "surface O": [1.67]}, "height_over_the_clean_face's_outermost_heavy_atom_ang": 1.3, "binding_energy_eV": {"r²SCAN": 106.11, "HSE06": 106.17, "PBEsol": 106.01}, "shifts": [{"from": "free SiH3(NSi2H6)'s Si bonded to 3 H and N", "eV": {"r²SCAN": -1.05, "HSE06": -0.98, "PBEsol": -1.1}, "initial-state_part_in_r²SCAN_eV": 0.46, "final-state_part_in_r²SCAN_eV": -1.51}], "in_r²SCAN": {"bader_charge_without_and_with_the_hole_e": [2.86, 2.27], "species'_gain_of_bader_electrons_with_the_hole": 0.33, "correction_for_the_hole's_images_already_included_eV": 2.54}}, {"line": "N 1s", "atom": "N2", "which_is": "N in SiH3(NSi2H6), bonded to 3 Si, and to Hf of the surface", "atoms_like_it_with_itself": 1, "bond_lengths_ang": {"Si": [1.77, 1.79, 1.88], "surface Hf": [2.43]}, "height_over_the_clean_face's_outermost_heavy_atom_ang": 1.0, "binding_energy_eV": {"r²SCAN": 403.23, "HSE06": 403.3, "PBEsol": 403.35}, "shifts": [{"from": "free SiH3(NSi2H6)'s N bonded to 3 Si", "eV": {"r²SCAN": -0.64, "HSE06": -0.57, "PBEsol": -0.66}, "initial-state_part_in_r²SCAN_eV": 0.95, "final-state_part_in_r²SCAN_eV": -1.59}], "in_r²SCAN": {"bader_charge_without_and_with_the_hole_e": [-2.26, -1.73], "species'_gain_of_bader_electrons_with_the_hole": 0.23, "correction_for_the_hole's_images_already_included_eV": 2.54}}, {"line": "Si 2p3/2", "atom": "Si3", "which_is": "Si in SiH3(NSi2H6), bonded to 3 H and N", "atoms_like_it_with_itself": 2, "bond_lengths_ang": {"H": [1.48, 1.48, 1.49], "N": [1.77]}, "height_over_the_clean_face's_outermost_heavy_atom_ang": 1.7, "binding_energy_eV": {"r²SCAN": 106.46, "HSE06": 106.52, "PBEsol": 106.37}, "shifts": [{"from": "free SiH3(NSi2H6)'s Si bonded to 3 H and N", "eV": {"r²SCAN": -0.69, "HSE06": -0.63, "PBEsol": -0.74}, "initial-state_part_in_r²SCAN_eV": 0.69, "final-state_part_in_r²SCAN_eV": -1.38}], "in_r²SCAN": {"bader_charge_without_and_with_the_hole_e": [2.73, 2.04], "species'_gain_of_bader_electrons_with_the_hole": 0.21, "correction_for_the_hole's_images_already_included_eV": 2.6}}, {"line": "Hf 4f7/2", "atom": "Hf4", "which_is": "surface Hf bonded to 6 O, and to N of the species", "atoms_like_it_with_itself": 1, "bond_lengths_ang": {"O": [2.07, 2.12, 2.12, 2.13, 2.15, 2.19], "species N": [2.43]}, "height_over_the_clean_face's_outermost_heavy_atom_ang": -1.4, "binding_energy_eV": {"r²SCAN": 21.58, "HSE06": 21.56, "PBEsol": 21.24}, "shifts": [{"from": "the substrate's own line", "eV": {"r²SCAN": 0.01, "HSE06": 0.02, "PBEsol": 0.0}, "initial-state_part_in_r²SCAN_eV": 0.0, "final-state_part_in_r²SCAN_eV": 0.01}], "in_r²SCAN": {"bader_charge_without_and_with_the_hole_e": [2.63, 2.75], "correction_for_the_hole's_images_already_included_eV": 2.28}}, {"line": "O 1s", "atom": "O5", "which_is": "surface O bonded to 2 Hf, and to Si of the species", "atoms_like_it_with_itself": 1, "bond_lengths_ang": {"Hf": [2.09, 2.19], "species Si": [1.67]}, "height_over_the_clean_face's_outermost_heavy_atom_ang": 0.0, "binding_energy_eV": {"r²SCAN": 535.9, "HSE06": 535.87, "PBEsol": 536.02}, "shifts": [{"from": "the substrate's own line", "eV": {"r²SCAN": 0.41, "HSE06": 0.38, "PBEsol": 0.37}, "initial-state_part_in_r²SCAN_eV": -0.1, "final-state_part_in_r²SCAN_eV": 0.51}], "in_r²SCAN": {"bader_charge_without_and_with_the_hole_e": [-1.47, -0.88], "correction_for_the_hole's_images_already_included_eV": 2.39}}, {"line": "Hf 4f7/2", "atom": "Hf6", "which_is": "surface Hf bonded to 6 O and H", "atoms_like_it_with_itself": 2, "bond_lengths_ang": {"O": [2.03, 2.07, 2.17, 2.19, 2.19, 2.27], "H": [2.12]}, "height_over_the_clean_face's_outermost_heavy_atom_ang": -0.9, "binding_energy_eV": {"r²SCAN": 21.63, "HSE06": 21.62, "PBEsol": 21.28}, "shifts": [{"from": "the substrate's own line", "eV": {"r²SCAN": 0.06, "HSE06": 0.08, "PBEsol": 0.04}, "initial-state_part_in_r²SCAN_eV": 0.07, "final-state_part_in_r²SCAN_eV": -0.01}], "in_r²SCAN": {"bader_charge_without_and_with_the_hole_e": [2.62, 2.71], "correction_for_the_hole's_images_already_included_eV": 2.31}}], "agreement_of_the_functionals": {"shifts_whose_sign_they_agree_on": 4, "shifts_whose_sign_they_disagree_on": 0, "other_shifts_within_0.1_eV_of_zero_in_one_or_more": 2, "their_mean_span": "0.07 eV, or 14% of the shifts' mean size"}, "clean_face's_top_atoms'_binding_energies_in_r²SCAN_eV": ["O bonded to 2 Hf, 0.0 Å deep: 534.35", "Hf bonded to 6 O, 1.4 Å deep: 21.67", "O bonded to 3 Hf, 0.5 Å deep: 535.17", "Hf bonded to 7 O, 1.4 Å deep: 21.33", "O bonded to 4 Hf, 2.2 Å deep: 535.37", "O bonded to 3 Hf, 1.0 Å deep: 535.04", "O bonded to 3 Hf, 2.5 Å deep: 535.28"], "structure": {"about": "In Å, with z along the outward normal. The atoms with lines are numbered, and the rest of the species and the slab's nearest atoms follow.", "cell_ang": [[11.87, 0.0, 0.0], [-4.945, 11.033, 0.0], [0.0, 0.0, 22.0]], "atoms": ["Si1 0.00 0.00 0.00", "N2 0.64 1.75 -0.27", "Si3 -0.50 2.90 0.44", "Hf4 1.01 2.03 -2.65", "O5 -0.44 -0.99 -1.27", "Hf6 -2.22 -0.09 -2.17", "H -1.60 0.60 -0.26", "H -0.45 -0.24 1.40", "H 1.41 -0.53 0.11", "Si 2.22 2.05 0.52", "H 3.18 0.94 0.59", "H 2.82 3.31 -0.04", "H 1.87 2.44 1.92", "H -0.99 2.40 1.75", "H 0.15 4.22 0.57", "H -1.74 3.10 -0.36", "O -0.98 1.46 -2.58", "O -1.26 -1.07 -3.72", "Hf 0.52 -1.93 -2.87", "O 2.22 3.60 -3.40", "O -0.11 3.82 -2.42", "O 1.43 0.03 -3.24", "O 2.98 1.58 -1.94", "O -3.99 -0.07 -3.44", "Hf -2.14 3.27 -2.49", "O 0.66 1.98 -4.81", "O -3.35 1.75 -1.79", "O -3.35 -2.02 -1.81", "Hf 4.09 3.54 -2.18", "O 2.32 -2.00 -1.82", "O -0.72 -3.50 -2.35", "O 2.96 5.44 -1.76", "O 0.03 6.31 -1.30", "O -2.72 5.36 -1.87", "O 5.62 2.66 -1.29", "Hf 3.51 -0.43 -2.47", "Hf 1.80 0.16 -5.33", "Hf -5.22 -1.63 -2.73", "Hf 1.96 3.58 -5.56", "Hf 1.11 5.49 -2.73"]}, "run_times": ["the ground state of a slab in VASP, in PBEsol and then r²SCAN and then HSE06, with its answer to a field (121 atoms): 2,767 s on 16 vCPUs (AMD EPYC).", "a core hole of a slab in VASP, in PBEsol and then r²SCAN and then HSE06, 6 runs (121 atoms): 1,593 to 2,911 s each on 16 vCPUs (AMD EPYC, Intel Xeon)."]}